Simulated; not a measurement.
{"formula": "MnCr2F8", "space_group": "I-42m", "property": "magnetic ordering temperature, exchange couplings and magnons", "method": {"name": "r²SCAN+U (U = 1.7 eV on Mn and 1 eV on Cr) fit to collinear orders' energies, with a classical Monte Carlo", "program": "The DFT code and UppASD 6.0.2", "known_error": "On oxides and fluorides with a U it was mostly too low, and came within a quarter of the measured ordering temperature for 7 of 9 in our first test but only 1 of 11 in a second, where it gave 0.1 to 2 times the measured one, and it was far too high for a ferromagnetic iodide."}, "notes": ["These values belong to the calculated collinear order, which may well not be the real one, and another order would have others.", "The couplings are from the energies of collinear orders, with the relaxed crystal held. 24 runs were made, in cells of up to 22 atoms. The k-meshes have 36 to 75 points.", "The magnons are from linear spin-wave theory without anisotropy.", "The Curie–Weiss temperature is much rougher than an ordering temperature, and can have the wrong sign where couplings compete.", "A coupling's neighbours are the number of such pairs that an atom of its first site has, on average.", "With a U the couplings and magnons may still be too strong. Classical spins order too low, which can hide that in the temperature.", "The remaining notes are on the crystal's structure and ground state.", "In our tests on five chlorides and bromides, the gap in r²SCAN with a U was up to 1.5 eV too narrow. We have tested no fluoride, whose gap may be several eV too narrow.", "r²SCAN+U can choose the wrong magnetic order, or give one to a crystal that really has none."], "caution": "The crystal's structure or ground state is in some doubt; see the notes after the results.", "values": {"curie_temperature_K": 17, "mean_field_temperature_K": 30, "curie_weiss_temperature_K": 30, "model_keeps_the_order": true, "magnon_bandwidth_meV": 8.5, "spin_wave_stiffness_meV_Å2": 8.9, "exchange_stiffness_pJ_per_m": 0.32, "mean_spins_with_what_they_induce_μB": {"Mn": 5.0, "Cr": 3.0}, "chief_couplings": [{"pair": "Mn–Cr", "distance_Å": 3.59, "neighbours": 2, "J_meV": 1.08}, {"pair": "Mn–Cr", "distance_Å": 3.9, "neighbours": 4, "J_meV": 2.42}, {"pair": "Mn–Cr", "distance_Å": 3.9, "neighbours": 4, "J_meV": -0.1}, {"pair": "Mn–Cr", "distance_Å": 5.87, "neighbours": 8, "J_meV": 0.01}, {"pair": "Mn–Cr", "distance_Å": 7.48, "neighbours": 4, "J_meV": 0.02}, {"pair": "Cr–Cr", "distance_Å": 3.6, "neighbours": 4, "J_meV": -0.12}, {"pair": "Cr–Cr", "distance_Å": 4.23, "neighbours": 1, "J_meV": -0.05}, {"pair": "Cr–Cr", "distance_Å": 4.64, "neighbours": 4, "J_meV": -0.04}, {"pair": "Cr–Cr", "distance_Å": 6.28, "neighbours": 4, "J_meV": -0.04}, {"pair": "Cr–Cr", "distance_Å": 6.56, "neighbours": 2, "J_meV": -0.06}, {"pair": "Mn–Mn", "distance_Å": 6.56, "neighbours": 4, "J_meV": 0.06}]}, "structure": {"cell": {"a": 4.639, "c": 11.409}, "sites": [["Mn", "2a", 0, 0, 0], ["Cr", "4e", 0, 0, 0.3147], ["F", "8i", 0.2049, 0.2049, 0.1889], ["F", "8i", 0.2131, 0.2131, 0.4237]], "relaxed_in": "r²SCAN+U (U = 1.7 eV on Mn and 1 eV on Cr)", "starting_structure": "a calculated one from the Open Quantum Materials Database"}, "ground_state": {"method": "r²SCAN+U", "program": "dft", "energy_above_hull_meV_per_atom": 42, "magnetic_order": "ferromagnetic", "kind_of_order_is_decided_in_this_method": false}, "notes_on_the_results": {"notes": ["They are fitted to E = −Σ J e·e over pairs of unit vectors, so a positive J favours parallel spins. There are 16 couplings, out to 7.5 Å, which take in those of longer bonds. Of the couplings, 5 are too small to tell from none, and taken as none. The fit has no separate term for 3 bonds within that reach, the shortest at 6.56 Å, so their couplings are either missing or taken in by others. The fit misses the energies by 0.02 meV per spin, where those energies span 7.7 meV per spin.", "All of one atom's couplings add up to: Mn +11.8, Cr +4.88 meV.", "In the model this order is stable against every small turn, so no spiral, canting or other order lies lower.", "With the same couplings, quantum spins that all had one S would have mean-field and Curie–Weiss temperatures (S + 1)/S times as large as these classical ones. But the model's moments differ in size, and if the real spins do too, no such factor holds.", "The remaining notes are on the crystal's structure and ground state.", "The magnetic order is undecided, since the lowest states are too close to rank with confidence.", "The gap depends on the order: in r²SCAN+U and on the same k-points, another state, with opposed spins and no net moment, has a gap that is 0.22 eV wider."]}, "run_times": {"this_property": ["r²SCAN+U single point, 22 runs (spin-polarised): from 9 s (11 atoms, 75 k-points) to 37 s (22 atoms, 36 k-points) on 4 vCPUs (AMD EPYC), summing to 8.1 min.", "r²SCAN+U single point, 2 runs (22 atoms, 36 k-points, spin-polarised): 11 to 16 s each on 16 vCPUs (AMD EPYC).", "UppASD, classical Heisenberg Monte Carlo temperature scan with the model's ground state and spin waves (3 spins and 39 couplings per cell, supercells of some thousands of spins): 23 s on 16 vCPUs (AMD EPYC).", "Together these used 46 vCPU-minutes."]}}